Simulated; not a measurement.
{"formula": "La3BiO6", "space_group": "R-3", "property": "effective masses", "method": {"name": "r²SCAN without spin–orbit coupling or phonons, as the bare bands' conductivity masses, averaged over each edge's carriers at 300 K", "program": "The DFT code and BoltzTraP2 26.3.1"}, "notes": ["A carrier's mass is the harmonic mean over directions.", "The distance to the next band is the least at one k-point, among the states within 0.1 eV of the edge.", "Spin–orbit coupling on its heavy atoms can change the masses markedly.", "Coordinates of k are in the reciprocal axes of the conventional cell.", "The remaining notes are on the crystal's structure and ground state.", "With spin–orbit coupling a gap in r²SCAN is usually too narrow, so it needn't be nearer the real one than the gap without."], "caution": "Some of these results are doubtful; see the notes after them.", "structure": {"cell": {"a": 10.253, "c": 11.95}, "sites": [["La", "18f", 0.0389, 0.2656, 0.2087], ["Bi", "3a", 0, 0, 0], ["Bi", "3b", 0, 0, 0.5], ["O", "18f", 0.028, 0.1879, 0.8713], ["O", "18f", 0.0287, 0.2192, 0.4045]], "relaxed_in": "r²SCAN", "starting_structure": "a calculated one from the Alexandria database"}, "values": {"electron_mass_mₑ": 3.3, "electron_masses_by_direction_mₑ": {"in the ab plane": 6.2, "along c": 1.7}, "electron_density_of_states_mass_mₑ": 4.9, "effective_density_of_conduction_states_at_300_K_per_cm3": 2.7e+20, "conduction_bottom_at": "near k = (0, 0, 0.47)", "distance_to_the_next_conduction_band_eV": 0.3, "hole_mass_mₑ": 3.3, "hole_masses_by_direction_mₑ": {"in the ab plane": 4.2, "along c": 2.2}, "hole_density_of_states_mass_mₑ": 5.8, "effective_density_of_valence_states_at_300_K_per_cm3": 3.5e+20, "valence_top_at": "near k = (0, 0, 1)", "distance_to_the_next_valence_band_eV": 0.28}, "ground_state": {"method": "r²SCAN", "program": "dft", "energy_above_hull_meV_per_atom": 56, "magnetic_order": "none"}, "notes_on_the_results": {"notes": ["The remaining notes are on the crystal's structure and ground state.", "Without spin–orbit coupling, a wide gap in r²SCAN of an oxide of Bi is typically within about 10% of the measured edge of absorption."], "on_the_method": {"known_error": "We have no test on bands as narrow as its electrons' and holes', whose masses depend strongly on the functional, and whose real carriers often hop as small polarons."}}, "run_times": {"this_property": ["r²SCAN single point with band energies, 5 runs (20 atoms, 32 k-points): from 11 s (bands at 32 k-points) to 2.0 min (bands at 320 k-points) on 16 vCPUs, summing to 3.9 min.", "BoltzTraP2, band interpolation and Boltzmann transport (20 atoms, 5 bands, 292 irreducible k-points): 4 s on 4 vCPUs (AMD EPYC).", "Together these used 62 vCPU-minutes."]}}